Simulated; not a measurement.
{"formula": "CsTl3Br8", "space_group": "P-3m1", "property": "refractive index and optical absorption", "method": {"name": "r²SCAN+rVV10 by independent particles, moved to HSE06's gap, without excitons, local fields, phonons or spin–orbit coupling", "program": "dft", "known_error": "In our tests on 54 crystals with direct gaps over 1.2 eV, it missed the refractive index measured below the gap by 3% on average, while Abbe numbers were about a quarter too high, and absorption near the edge was often only half the measured."}, "notes": ["The onsets share the error of HSE06's gap. In our tests on 150 semiconductors to which it gave 1 to 4 eV, HSE06 missed the measured gap by 0.3 eV on average, and was up to about 1 eV too narrow in ionic ones.", "The remaining notes are on the crystal's structure and ground state.", "The gap of a halide in r²SCAN+rVV10 is typically 25 to 35% too narrow, by our tests."], "caution": "Some of these results are doubtful; see the notes after them.", "structure": {"cell": {"a": 7.957, "c": 10.608}, "sites": [["Cs", "1a", 0, 0, 0], ["Tl", "1b", 0, 0, 0.5], ["Tl", "2d", "1/3", "2/3", 0.1851], ["Br", "2d", "1/3", "2/3", 0.9433], ["Br", "6i", 0.1582, 0.8418, 0.2757]], "relaxed_in": "r²SCAN+rVV10", "starting_structure": "a calculated one from the Alexandria database"}, "values": {"refractive_index_at_long_wavelengths": 1.86, "electronic_permittivity": 3.46, "refractive_index_at_589_nm": 2.04, "refractive_index_at_589_nm_by_polarisation": {"across c": 2.01, "along c": 2.11}, "birefringence_at_long_wavelengths": 0.063, "birefringence_at_589_nm": 0.1, "abbe_number": null, "onset_of_direct_absorption_at_1_per_μm_eV": 2.45, "onset_above_band_gap_eV": 0.16, "onset_of_direct_absorption_at_10_per_μm_eV": 2.97, "direct_absorption_at_589_nm_per_μm": 0, "efficiency_of_an_ideal_solar_cell_0.5_μm_thick_by_direct_absorption_percent": 12.4}, "ground_state": {"method": "r²SCAN+rVV10", "program": "dft", "energy_above_hull_meV_per_atom": 91, "magnetic_order": "none"}, "notes_on_the_results": {"notes": ["Every transition is moved up by 0.54 eV, which makes the least direct gap 2.44 eV, as in HSE06. The band gap in HSE06 is 2.29 eV, and without phonons nothing is absorbed between the two.", "The transition across r²SCAN+rVV10's least direct gap, at A, is allowed: its Kane energy 2|p|²/m is 3.59 eV, as a mean over polarisations (3.5 across c and 3.7 along c). That is summed over the 5 transitions within about 0.03 eV of the lowest.", "The polarisations' onsets lie close together: their spread, from where one reaches 1 per μm to where all do, is 0.03 eV.", "Up to 9 eV, the mean ε₂, smoothed by 0.1 eV, has 5 peaks, of which the lowest in energy and the most prominent are 3.6 at 3.4 eV, 3.2 at 5.1 eV, 2.3 at 6.6 eV and 2.8 at 7.7 eV.", "The mean index rises by 0.3121 from 656 to 486 nm, for an Abbe number of 3.3, which doesn't count, since the crystal absorbs at or near those wavelengths.", "Sunlight (AM1.5G) offers 9.0 mA/cm² above the band gap of 2.29 eV, of which a film 500 nm thick on a mirror, with no reflection at its front, absorbs 6.8 by direct transitions. With only the radiative loss of a perfect absorber with that gap, a film's efficiency would be 12.4%.", "Spin–orbit coupling, which is left out, narrows the least direct gap by 0.16 eV, and may move the onsets by as much."]}, "run_times": {"this_property": ["HSE06 single point with band energies (12 atoms, 18 k-points, bands at 2 k-points): 26 s on 16 vCPUs (Intel Xeon).", "r²SCAN+rVV10 single point with independent-particle optics (12 atoms, 36 k-points, 147 bands, k·p interpolation between the k-points): 62 s on 4 vCPUs (Intel Xeon).", "r²SCAN+rVV10 single point with independent-particle optics (12 atoms, 36 k-points, 1 k-point for the optics, 30 empty bands): 42 s on 4 vCPUs (Intel Xeon).", "Together these used 14 vCPU-minutes."]}}